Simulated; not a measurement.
{"formula": "V2Fe3Ge2", "space_group": "R3m", "property": "surface energy and band edges", "of": {"face": "(1 0 -1 1)", "terminations": ["Ge, with Fe at 0.44 Å, V at 0.85 Å, Fe at 1.28 Å, Ge at 1.72 Å and Fe at 2.14 Å beneath it as cut", "V, with Fe at 0.43 Å, Ge at 0.85 Å, Fe at 1.28 Å, V at 1.72 Å and Fe at 2.13 Å beneath it as cut"]}, "method": {"name": "r²SCAN on a slab, with HSE06 for the band edges that are marked so", "program": "dft", "known_error": "In our tests on ten faces, ionisation energies were on average 0.4 eV off in HSE06 and 0.8 in r²SCAN, and up to 1.1 and 1.7 too low (MgO), and seven faces' affinities 0.3 and 0.4 eV off on average, and up to 0.9 and 1.2; the surface energy is untested."}, "notes": ["The slab has no spin, so any moment that Fe would take up at the face is left out.", "The band edges given are the crystal's own.", "The surface stress is rough: in our test on one face of a metal, it went from 0.8 to 1.9 N/m with the mesh and the thickness.", "The slab's two sides differ, so its energy and stress are their means, and any pair of numbers is in the order of the terminations.", "The slab is bare and stoichiometric. A learned potential (PET-OMat) chose its cut and starting positions, from which r²SCAN relaxed it, with its middle held. A reconstruction may have been missed.", "The remaining notes are on the crystal's structure and ground state.", "r²SCAN puts the magnetic metals Cr, Fe and Co too low in energy beside many of their compounds, so one that has been made can seem unstable, most of all where that element is among its competing phases.", "In an intermetallic compound, boride, carbide or silicide of a transition metal, the gap in r²SCAN can be too wide as well as too narrow."], "caution": "Some of these results are doubtful; see the notes after them.", "structure": {"cell": {"a": 3.95, "c": 19.142}, "sites": [["V", "3a", 0, 0, 0], ["V", "3a", 0, 0, 0.4904], ["Fe", "3a", 0, 0, 0.1226], ["Fe", "3a", 0, 0, 0.6177], ["Fe", "3a", 0, 0, 0.8707], ["Ge", "3a", 0, 0, 0.2522], ["Ge", "3a", 0, 0, 0.7414]], "relaxed_in": "r²SCAN", "starting_structure": "a calculated one from the Open Quantum Materials Database", "slab": {"atoms": 42, "thickness_A": 20.2, "surface_cell": {"a": 3.95, "b": 6.78, "gamma": 106.9}}}, "values": {"mean_surface_energy_J_per_m2": 2.77, "ionisation_energy_eV": [4.71, 3.9], "electron_affinity_eV": [4.25, 3.45], "ionisation_energy_hse06_eV": [4.94, 4.18], "electron_affinity_hse06_eV": [3.68, 2.92], "work_function_eV": [4.47, 3.67], "mean_tensile_surface_stress_averaged_over_directions_N_per_m": 2.0, "outer_atoms_move_out_from_slab_middle_A": [{"Ge": 0.0}, {"V": -0.13}]}, "ground_state": {"method": "r²SCAN", "program": "dft", "energy_above_hull_meV_per_atom": 86, "magnetic_order": "none"}, "notes_on_the_results": {"notes": ["The slab has no gap, because its faces have states of their own or charge passes between them. Moments or a larger reconstruction could open a gap and lower the energy.", "HSE06 was run on a mesh that is coarse for a slab with no gap, so its band edges are less sure.", "The cut breaks 19.5 V–Ge (2.69 to 2.92 Å), 15.6 Fe–Ge (2.36 to 2.46 Å) and 15.6 V–Fe (2.37 to 2.47 Å) bonds per nm², besides 7.8 Fe–Fe (2.75 to 2.76 Å) contacts, for the two new faces together.", "Another cut of this face gives 2.75 J/m², as the mean of its two sides."]}, "run_times": {"this_property": ["The learned potential PET-OMat, first guess at the structure, which DFT may not use (7 atoms): 11 s on 4 vCPUs (AMD EPYC).", "The learned potential PET-OMat, screening and relaxations of candidate slabs, 4 runs (at most 128 atoms): from 54 s (1 face) to 2.2 min (14 faces) on 16 vCPUs, summing to 5.1 min.", "r²SCAN single point, 13 runs: from 16 s (7 atoms, 384 k-points) to 2.1 min (7 atoms, 2,352 k-points) on 4 vCPUs, summing to 12 min.", "r²SCAN single point, 26 runs: from 18 s (21 atoms, 196 k-points, cell with vacuum) to 4.5 min (84 atoms, 56 k-points, cell with vacuum) on 16 vCPUs, summing to 49 min.", "r²SCAN relaxation in a fixed cell, 15 runs (cell with vacuum): from 26 s (28 atoms, 24 k-points, 7 steps) to 6.8 min (84 atoms, 30 k-points, 6 steps) on 16 vCPUs, summing to 34 min.", "HSE06 single point with band energies (7 atoms, 196 k-points, bands at 4 k-points): 28 s on 16 vCPUs (AMD EPYC).", "r²SCAN single point with band energies, 2 runs (7 atoms, bands at 1 k-point): 7 s (196 k-points) and 8 s (256 k-points) on 4 vCPUs (AMD EPYC).", "HSE06 single point, 5 runs (cell with vacuum): from 3.0 min (28 atoms, 18 k-points) to 5.5 min (56 atoms, 9 k-points) on 16 vCPUs (AMD EPYC), summing to 22 min.", "Together these used 30 vCPU-hours.", "These runs were for 6 cuts of its faces together."]}}